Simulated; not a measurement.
{"series": "Ions by the loss of H from WH2Clₙ, in the gas", "what_changes": "the number of Cl ligands, n", "about": "These values are gathered from the members' own records, and the series may have further members that aren't given here. A pair of members is compared in the methods that have both. The methods disagree on it if two put it in opposite orders, each by more than any stated margin, and it's otherwise too close to tell if one is within that margin. Signs are counted likewise. A percentage is null where the mean size is within the margin. Agreement between methods doesn't show that they're right.", "quantities": [{"quantity": "the threshold at 0 K of dissociative attachment, with the electron on what is lost, in eV", "methods_and_checks": ["A threshold is the least energy that an electron has to bring for the parts at rest, with no barrier or resonance calculated, and a negative one means that the step gives out energy. Single points in PySCF, in a triple-zeta basis with diffuse functions (quadruple zeta for CCSD(T)), on ωB97X-D3(BJ) structures, with a shared spin–orbit shift and, unless the value is vertical, zero-point energy. A member may never have been made. Each ion has the lowest form that any start reached. Other isomers weren't searched for, and may lie lower. Thresholds of attachment aren't checked against measurements."], "members": [{"member": "e⁻ + WH2 → WH + H⁻", "ωB97M-V": 2.15, "PBE0-D3(BJ)": 2.17, "r²SCAN-D4": 2.16, "B2GP-PLYP-D3(BJ)": 2.32, "CCSD(T)": 2.09}, {"member": "e⁻ + WH2Cl → WHCl + H⁻", "ωB97M-V": 2.22, "PBE0-D3(BJ)": 2.28, "r²SCAN-D4": 2.27, "B2GP-PLYP-D3(BJ)": 2.41, "CCSD(T)": 2.21}, {"member": "e⁻ + WH2Cl2 → WHCl2 + H⁻", "ωB97M-V": 2.16, "PBE0-D3(BJ)": 2.23, "r²SCAN-D4": 2.29, "B2GP-PLYP-D3(BJ)": 2.37, "CCSD(T)": 2.14}, {"member": "e⁻ + WH2Cl3 → WHCl3 + H⁻", "note": "WH2Cl3 keeps 1 imaginary mode, of up to 92i cm⁻¹, which pushing the atoms that way didn't remove.", "ωB97M-V": 1.36, "PBE0-D3(BJ)": 1.55, "r²SCAN-D4": 1.54, "B2GP-PLYP-D3(BJ)": 1.65, "CCSD(T)": 1.48}, {"member": "e⁻ + WH2Cl4 → WHCl4 + H⁻", "ωB97M-V": 1.11, "PBE0-D3(BJ)": 1.33, "r²SCAN-D4": 1.37, "B2GP-PLYP-D3(BJ)": 1.47, "CCSD(T)": 1.3}], "agreement": {"margin": 0.05, "all methods": {"on_each_member's_sign": {"agree": 5, "disagree": 0}, "on_each_pair's_order": {"agree": 8, "disagree": 0, "too_close_to_tell": 2}}, "PBE0-D3(BJ) against ωB97M-V": {"on_each_member's_sign": {"agree": 5, "disagree": 0}, "on_each_pair's_order": {"agree": 8, "disagree": 0, "too_close_to_tell": 2}, "mean_difference": 0.112, "mean_absolute_difference_as_percent_of_the_mean_size": 6.2, "mean_absolute_difference_in_changes_between_members_as_percent_of_their_mean_size": 17.5}, "r²SCAN-D4 against ωB97M-V": {"on_each_member's_sign": {"agree": 5, "disagree": 0}, "on_each_pair's_order": {"agree": 8, "disagree": 0, "too_close_to_tell": 2}, "mean_difference": 0.126, "mean_absolute_difference_as_percent_of_the_mean_size": 7.0, "mean_absolute_difference_in_changes_between_members_as_percent_of_their_mean_size": 20.9}, "B2GP-PLYP-D3(BJ) against ωB97M-V": {"on_each_member's_sign": {"agree": 5, "disagree": 0}, "on_each_pair's_order": {"agree": 8, "disagree": 0, "too_close_to_tell": 2}, "mean_difference": 0.244, "mean_absolute_difference_as_percent_of_the_mean_size": 13.6, "mean_absolute_difference_in_changes_between_members_as_percent_of_their_mean_size": 15.9}, "CCSD(T) against ωB97M-V": {"on_each_member's_sign": {"agree": 5, "disagree": 0}, "on_each_pair's_order": {"agree": 9, "disagree": 0, "too_close_to_tell": 1}, "mean_difference": 0.044, "mean_absolute_difference_as_percent_of_the_mean_size": 4.4, "mean_absolute_difference_in_changes_between_members_as_percent_of_their_mean_size": 21.2}}}, {"quantity": "the threshold at 0 K of dissociative ionisation, in eV", "methods_and_checks": ["A threshold is the least energy that an electron has to bring for the parts at rest, with no barrier or resonance calculated, and a negative one means that the step gives out energy. Single points in PySCF, in a triple-zeta basis with diffuse functions (quadruple zeta for CCSD(T)), on ωB97X-D3(BJ) structures, with a shared spin–orbit shift and, unless the value is vertical, zero-point energy. A member may never have been made. Each ion has the lowest form that any start reached. Other isomers weren't searched for, and may lie lower. The check that follows covers only the members that are marked as within it. On 16 measured thresholds of dissociative ionisation (of halomethanes, three hydrides and three carbonyls), ωB97M-V is off by a mean of 0.25 eV (2.1%), which passes the limit of 3% that was set beforehand, as do its trends."], "members": [{"member": "e⁻ + WH2 → WH⁺ + H + 2 e⁻", "ωB97M-V": 10.83, "PBE0-D3(BJ)": 10.88, "r²SCAN-D4": 11.04, "B2GP-PLYP-D3(BJ)": 10.73, "CCSD(T)": 10.79}, {"member": "e⁻ + WH2Cl → WHCl⁺ + H + 2 e⁻", "ωB97M-V": 11.16, "PBE0-D3(BJ)": 11.07, "r²SCAN-D4": 11.13, "B2GP-PLYP-D3(BJ)": 11.04, "CCSD(T)": 11.11}, {"member": "e⁻ + WH2Cl2 → WHCl2⁺ + H + 2 e⁻", "ωB97M-V": 11.09, "PBE0-D3(BJ)": 10.94, "r²SCAN-D4": 10.97, "B2GP-PLYP-D3(BJ)": 10.91, "CCSD(T)": 10.97}, {"member": "e⁻ + WH2Cl3 → WHCl3⁺ + H + 2 e⁻", "note": "WH2Cl3 keeps 1 imaginary mode, of up to 92i cm⁻¹, which pushing the atoms that way didn't remove.", "ωB97M-V": 10.45, "PBE0-D3(BJ)": 10.34, "r²SCAN-D4": 10.31, "B2GP-PLYP-D3(BJ)": 10.27, "CCSD(T)": 10.43}, {"member": "e⁻ + WH2Cl4 → WHCl4⁺ + H + 2 e⁻", "ωB97M-V": 10.19, "PBE0-D3(BJ)": 10.02, "r²SCAN-D4": 9.99, "B2GP-PLYP-D3(BJ)": 9.97, "CCSD(T)": 10.17}], "agreement": {"margin": 0.05, "all methods": {"on_each_member's_sign": {"agree": 5, "disagree": 0}, "on_each_pair's_order": {"agree": 9, "disagree": 1}}, "PBE0-D3(BJ) against ωB97M-V": {"on_each_member's_sign": {"agree": 5, "disagree": 0}, "on_each_pair's_order": {"agree": 10, "disagree": 0}, "mean_difference": -0.094, "mean_absolute_difference_as_percent_of_the_mean_size": 1.1, "mean_absolute_difference_in_changes_between_members_as_percent_of_their_mean_size": 19.4}, "r²SCAN-D4 against ωB97M-V": {"on_each_member's_sign": {"agree": 5, "disagree": 0}, "on_each_pair's_order": {"agree": 9, "disagree": 1}, "mean_difference": -0.056, "mean_absolute_difference_as_percent_of_the_mean_size": 1.3, "mean_absolute_difference_in_changes_between_members_as_percent_of_their_mean_size": 36.0}, "B2GP-PLYP-D3(BJ) against ωB97M-V": {"on_each_member's_sign": {"agree": 5, "disagree": 0}, "on_each_pair's_order": {"agree": 10, "disagree": 0}, "mean_difference": -0.16, "mean_absolute_difference_as_percent_of_the_mean_size": 1.5, "mean_absolute_difference_in_changes_between_members_as_percent_of_their_mean_size": 11.6}, "CCSD(T) against ωB97M-V": {"on_each_member's_sign": {"agree": 5, "disagree": 0}, "on_each_pair's_order": {"agree": 10, "disagree": 0}, "mean_difference": -0.05, "mean_absolute_difference_as_percent_of_the_mean_size": 0.5, "mean_absolute_difference_in_changes_between_members_as_percent_of_their_mean_size": 8.9}}}, {"quantity": "the threshold at 0 K of dissociative attachment, with the electron on what remains, in eV", "methods_and_checks": ["A threshold is the least energy that an electron has to bring for the parts at rest, with no barrier or resonance calculated, and a negative one means that the step gives out energy. Single points in PySCF, in a triple-zeta basis with diffuse functions (quadruple zeta for CCSD(T)), on ωB97X-D3(BJ) structures, with a shared spin–orbit shift and, unless the value is vertical, zero-point energy. A member may never have been made. Each ion has the lowest form that any start reached. Other isomers weren't searched for, and may lie lower. Thresholds of attachment aren't checked against measurements."], "members": [{"member": "e⁻ + WH2 → WH⁻ + H", "note": "In the reference determinant of B2GP-PLYP-D3(BJ), WH⁻ is a mixture of spins (⟨S²⟩ is 6.48, against 6.00 for a pure quintet), which makes B2GP-PLYP-D3(BJ) less sure.", "ωB97M-V": 1.92, "PBE0-D3(BJ)": 2.01, "r²SCAN-D4": 2.09, "B2GP-PLYP-D3(BJ)": 1.99, "CCSD(T)": 1.8}, {"member": "e⁻ + WH2Cl → WHCl⁻ + H", "ωB97M-V": 1.62, "PBE0-D3(BJ)": 1.44, "r²SCAN-D4": 1.56, "B2GP-PLYP-D3(BJ)": 1.6, "CCSD(T)": 1.47}, {"member": "e⁻ + WH2Cl2 → WHCl2⁻ + H", "ωB97M-V": 1.13, "PBE0-D3(BJ)": 1.04, "r²SCAN-D4": 1.22, "B2GP-PLYP-D3(BJ)": 1.17, "CCSD(T)": 1.05}, {"member": "e⁻ + WH2Cl3 → WHCl3⁻ + H", "note": "WH2Cl3 keeps 1 imaginary mode, of up to 92i cm⁻¹, which pushing the atoms that way didn't remove.", "ωB97M-V": 0.19, "PBE0-D3(BJ)": 0.31, "r²SCAN-D4": 0.49, "B2GP-PLYP-D3(BJ)": 0.38, "CCSD(T)": 0.3}, {"member": "e⁻ + WH2Cl4 → WHCl4⁻ + H", "ωB97M-V": -1.36, "PBE0-D3(BJ)": -1.1, "r²SCAN-D4": -0.86, "B2GP-PLYP-D3(BJ)": -1.02, "CCSD(T)": -1.14}], "agreement": {"margin": 0.05, "all methods": {"on_each_member's_sign": {"agree": 5, "disagree": 0}, "on_each_pair's_order": {"agree": 10, "disagree": 0}}, "PBE0-D3(BJ) against ωB97M-V": {"on_each_member's_sign": {"agree": 5, "disagree": 0}, "on_each_pair's_order": {"agree": 10, "disagree": 0}, "mean_difference": 0.04, "mean_absolute_difference_as_percent_of_the_mean_size": 11.9, "mean_absolute_difference_in_changes_between_members_as_percent_of_their_mean_size": 13.6}, "r²SCAN-D4 against ωB97M-V": {"on_each_member's_sign": {"agree": 5, "disagree": 0}, "on_each_pair's_order": {"agree": 10, "disagree": 0}, "mean_difference": 0.2, "mean_absolute_difference_as_percent_of_the_mean_size": 18.0, "mean_absolute_difference_in_changes_between_members_as_percent_of_their_mean_size": 16.6}, "B2GP-PLYP-D3(BJ) against ωB97M-V": {"on_each_member's_sign": {"agree": 5, "disagree": 0}, "on_each_pair's_order": {"agree": 10, "disagree": 0}, "mean_difference": 0.124, "mean_absolute_difference_as_percent_of_the_mean_size": 10.6, "mean_absolute_difference_in_changes_between_members_as_percent_of_their_mean_size": 10.9}, "CCSD(T) against ωB97M-V": {"on_each_member's_sign": {"agree": 5, "disagree": 0}, "on_each_pair's_order": {"agree": 10, "disagree": 0}, "mean_difference": -0.004, "mean_absolute_difference_as_percent_of_the_mean_size": 10.9, "mean_absolute_difference_in_changes_between_members_as_percent_of_their_mean_size": 12.1}}}]}